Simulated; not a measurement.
{"formula": "SbO2F", "space_group": "Cc", "property": "lattice thermal conductivity", "of": {"temperature_K": 300}, "method": {"name": "the phonons' Boltzmann equation with three-phonon, four-phonon and isotope scattering, and wave-like tunnelling between branches, on forces from r²SCAN", "program": "The DFT code, phono3py 4.13 and FourPhonon 1.3, with our own scripts for the force constants", "known_error": "In our test of r²SCAN near 300 K on 44 crystals that are bonded in three dimensions, it lay typically 13% above single crystals' measured values and 50% above polycrystals', and one in ten was off by a factor of 2."}, "notes": ["The conductivity is a mean over directions, for the perfect lattice as it is at 0 K, whether or not that survives to this temperature.", "The force constants were fitted to the forces in 178 randomly displaced supercells, with Born charges found by perturbation theory with r²SCAN.", "The strongest bonds set the cubic forces' share, which says little of a loosely held atom.", "The carriers' medians are weighted by the heat that each mode carries, and that of the free path needn't be the product of the other two. These medians follow whichever modes still carry the heat, so more scattering can raise them.", "Branches are counted from the lowest at each wavevector.", "The phonons' mesh has 1,386 wavevectors, and a listed mode's share of the heat is that of all its equivalent wavevectors together. The modes nearest Γ also stand for the longer waves that the mesh misses, so their shares, and those of the lowest frequencies, depend on the mesh.", "Tunnelling between branches is in the conductivity, and is left out of the shares of the heat and of the medians.", "The crystal is taken as perfectly ordered, and any mixing of its elements on one kind of site, as in a solid solution, would usually lower the conductivity, and greatly if their masses differ widely.", "An element's sites are numbered in the order in which the structure lists them.", "Wavevectors q are in the reciprocal axes of the conventional cell.", "The values leave out spin–orbit coupling.", "The remaining notes are on the crystal's structure and ground state.", "The gap in r²SCAN is typically 20 to 30% too narrow, by our tests."], "caution": "The crystal's structure or ground state is in some doubt; see the notes after the results.", "structure": {"cell": {"a": 8.618, "b": 5.17, "c": 5.468, "beta": 124.58}, "sites": [["Sb", "4a", 0, 0.2185, 0], ["O", "4a", 0.0665, 0.0781, 0.7489], ["O", "4a", 0.2403, 0.3804, 0.2622], ["F", "4a", 0.4315, 0.0559, 0.7495]], "relaxed_in": "r²SCAN", "starting_structure": "a calculated one from the Materials Project"}, "values": {"conductivity_W_per_m_K": 13, "conductivity_by_axis_W_per_m_K": {"a": 14, "b": 9.7, "c": 12}, "principal_conductivities_W_per_m_K": [9.7, 11, 18], "isotopically_pure_conductivity_W_per_m_K": 13, "conductivity_in_100_nm_grains_W_per_m_K": 8.4, "conductivity_by_axis_within_one_100_nm_grain_W_per_m_K": {"a": 8.9, "b": 6.4, "c": 7.5}, "frequency_below_which_heat_is_carried_in_100_nm_grains_cm-1": {"50%": 93, "90%": 159}, "percent_of_heat_by_the_lowest_three_branches_in_100_nm_grains": 90, "lattice_thermal_diffusivity_mm2_per_s": 5.2, "isochoric_heat_capacity_MJ_per_m3_K": 2.52, "heat_carriers": {"median_free_path_nm": 40, "median_speed_km_per_s": 4.0, "median_lifetime_ps": 9.5, "percent_of_heat_capacity_that_carries_half_the_heat": 1.7}, "frequency_below_which_heat_is_carried_cm-1": {"50%": 76, "90%": 136}, "percent_of_heat_by_frequency_cm-1": {"0 to 20": 5, "20 to 40": 13, "40 to 60": 18, "60 to 80": 16, "80 to 100": 18, "100 to 120": 13, "120 to 140": 8, "140 to 160": 3, "160 to 180": 1, "180 to 200": 1, "over 200": 5}, "percent_of_heat_by_branch": {"1": 34, "2": 34, "3": 26, "4": 1, "5": 0, "6": 0, "7 to 24": 5}, "modes_that_carry_the_most_heat": [{"branch": 3, "at": "q = (0, 0, 1/9)", "equivalent_wavevectors": 2, "frequency_cm-1": 50, "speed_km_per_s": 6.5, "lifetime_ps": 51, "percent_of_heat": 1.9}, {"branch": 1, "at": "q = (1/7, 0, −1/9)", "equivalent_wavevectors": 2, "frequency_cm-1": 20, "speed_km_per_s": 3.6, "lifetime_ps": 140, "percent_of_heat": 1.6}, {"branch": 3, "at": "q = (1/7, 1/11, 0)", "equivalent_wavevectors": 4, "frequency_cm-1": 52, "speed_km_per_s": 7.0, "lifetime_ps": 22, "percent_of_heat": 1.5}, {"branch": 2, "at": "q = (1/7, 1/11, 0)", "equivalent_wavevectors": 4, "frequency_cm-1": 35, "speed_km_per_s": 5.0, "lifetime_ps": 37, "percent_of_heat": 1.4}, {"branch": 2, "at": "q = (1/7, 1/11, −1/9)", "equivalent_wavevectors": 4, "frequency_cm-1": 25, "speed_km_per_s": 3.3, "lifetime_ps": 87, "percent_of_heat": 1.4}, {"branch": 2, "at": "q = (1/7, 0, 0)", "equivalent_wavevectors": 2, "frequency_cm-1": 18, "speed_km_per_s": 2.9, "lifetime_ps": 180, "percent_of_heat": 1.4}, {"branch": 1, "at": "q = (1/7, 1/11, 0)", "equivalent_wavevectors": 4, "frequency_cm-1": 31, "speed_km_per_s": 4.9, "lifetime_ps": 35, "percent_of_heat": 1.2}, {"branch": 2, "at": "q = (0, 1/11, 1/9)", "equivalent_wavevectors": 4, "frequency_cm-1": 46, "speed_km_per_s": 5.8, "lifetime_ps": 24, "percent_of_heat": 1.1}], "heat_capacity_weighted_anharmonic_linewidth_percent_of_frequency": 2.0, "cubic_forces_at_classical_thermal_displacements_percent_of_harmonic": 14, "four_phonon_percent_of_heat_carrying_phonons_scattering": 4, "tunnelling_percent_of_conductivity": 2}, "ground_state": {"method": "r²SCAN", "program": "dft", "energy_above_hull_meV_per_atom": 24, "magnetic_order": "none"}, "notes_on_the_results": {"notes": ["The direction of the lowest principal value lies along b.", "The conductivity would be 4% higher without four-phonon scattering, and unchanged in the relaxation-time approximation.", "Our own correction for the longest sound waves, which phono3py's mesh samples poorly, gives 9% of the conductivity.", "The grains' walls are taken to scatter every phonon. The conductivity in grains includes 0.31 W/(m K) of tunnelling, which was calculated again with the walls' scattering added to the modes' widths. The values by axis within one grain include tunnelling.", "By the fitted force constants, the lowest optical mode at Γ is 168 cm⁻¹, moving the atoms mostly along c, with 59% of its kinetic energy on O (43% on O2 and 16% on O1), 29% on F and 12% on Sb; and the lowest mode of the waves that double the cell, at q = (1/2, 1/2, 1/2), is 68 cm⁻¹, with 80% of its kinetic energy on Sb and 16% on O (10% on O2). A mode can be low because its atoms are heavy, so these shares needn't show which atom is held most loosely.", "A separate calculation of its harmonic spectrum, by frozen waves, found no imaginary mode at its own wavevectors.", "The remaining notes are on the crystal's structure and ground state.", "The crystal lies 24 meV per atom above another structure of this formula, one from our own calculations in space group P2_1/c, whose strongest bonds, judged by their lengths, form layers."]}, "run_times": {"this_property": ["Drawing of randomly displaced supercells: 1 s on 4 vCPUs (AMD EPYC).", "r²SCAN single point, 180 runs: from 3 s (24 atoms, 9 k-points) to 88 s (40 atoms, 16 k-points) on 4 vCPUs, summing to 49 min.", "r²SCAN single point, 2 runs (9 k-points): 5 s (40 atoms) and 5 s (32 atoms) on 16 vCPUs (AMD EPYC).", "r²SCAN DFPT permittivity and Born charges with their ground state (8 atoms, 144 k-points, further k-points of its own for the field's response): 45 s on 4 vCPUs (Intel Xeon 6975P-C).", "phono3py and FourPhonon, phonon Boltzmann transport with three-phonon scattering and randomly sampled four-phonon processes, after a fit of force constants to given forces (8 atoms, 1,386 three-phonon q-points): 7.0 min on 16 vCPUs (AMD EPYC).", "Together these used 5.2 vCPU-hours."]}}